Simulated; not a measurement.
{"formula": "TaRu3P2", "space_group": "Pmc2_1", "property": "optical response and colour of a metal", "method": {"name": "r²SCAN", "program": "dft", "known_error": "In our tests on 21 metals, its reflectance near 633 nm missed the measured one by 4 percentage points in the median, but by 19 to 28 in copper, TiN and AuAl₂, and in an earlier test by 38 in VN."}, "notes": ["The spectrum is that of independent particles, without local fields or spin–orbit coupling. The free electrons' damping isn't calculated, but taken as 0.1 eV. The transitions between bands are smeared by 0.1 eV, and their lifetimes, which would smooth peaks and dips, are left out.", "A reflectance is a flat surface's at normal incidence, and the colour is that of its mirror reflection in daylight. They and ε are means over polarisations. The film is free-standing and has that mean ε, and the sunlight is AM1.5G. The sphere is far smaller than the wavelength, and a value for a range is a mean over photon energy.", "The lowest plasmon is taken as the first energy at which ε₁ rises through zero with an ε₂ under 2, or under 5 if that zero is sharp."], "structure": {"cell": {"a": 3.784, "b": 6.887, "c": 6.255}, "sites": [["Ta", "2a", 0, 0.0911, 0], ["Ru", "2a", 0, 0.3181, 0.3809], ["Ru", "2b", 0.5, 0.182, 0.6722], ["Ru", "2b", 0.5, 0.4049, 0.0624], ["P", "2a", 0, 0.3794, 0.7486], ["P", "2b", 0.5, 0.1367, 0.296]], "relaxed_in": "r²SCAN", "starting_structure": "a guess, made by putting other elements into another crystal's structure, and relaxing or resizing it with learned potentials"}, "values": {"unscreened_plasma_energy_of_free_electrons_eV": 2.0, "least_unscreened_plasma_energy_over_polarisations_eV": 1.28, "polarisation_of_plasmon_and_onset": "along c", "lowest_plasmon_eV": null, "interband_onset_eV": null, "reflectance_percent": {"450 nm": 53, "550 nm": 56, "633 nm": 55, "650 nm": 55}, "permittivity_at_633_nm": {"ε1": 13, "ε2": 30}, "interband_ε2": {"0.5 eV": 35, "0.75 eV": 25, "1 eV": 22, "1.25 eV": 29, "1.5 eV": 34, "2 eV": 30, "3 eV": 20, "5 eV": 11}, "colour_CIELAB": {"L*": 79, "a*": -1, "b*": 2, "C*": 3}, "sunlight_absorbed_by_an_opaque_piece_percent": 45, "daylight_through_a_10_nm_film_percent": 15, "width_of_hyperbolic_range_eV": 0.0, "absorption_of_a_small_sphere_in_water_um2_per_um3": {"400 to 700 nm": 9.3, "700 to 1350 nm": 2.7}, "mean_interband_ε2_from_800_to_2500_nm": 27}, "ground_state": {"method": "r²SCAN", "program": "dft", "energy_above_hull_meV_per_atom": 13, "magnetic_order": "none"}, "notes_on_the_results": {"notes": ["The free electrons' plasma energy is 2.00 eV (2.1 along a, 1.3 along b and 2.5 along c). The plasmon is given for light polarised along c, where the crystal conducts best. That polarisation's ε₁ first rises through zero at 0.40 eV, but with an ε₂ of 37 that is too damped to count as a plasmon. That polarisation has no plasmon up to 24 eV.", "Up to 8 eV, the mean ε₂ of the transitions between bands has a local peak of 35 at 1.6 eV. For light polarised along c, the ε₂ of the transitions between bands is already over 1 at 0.3 eV, the lowest energy that is looked at, so no onset is given.", "At 633 nm, depending on the polarisation, it reflects 56% along a, 60% along b and 50% along c, a contrast of 9 points by the unrounded values.", "The absorption of a small sphere of it in water has no strong, clear peak between 0.5 and 5 eV, but rises to 42 μm² per μm³ by 5 eV. The sphere's plasmon needs ε₁ near −3.5 and a small ε₂.", "From 3.07 eV to 6.61 eV, ε₁ is negative for one polarisation and positive for another, and that is the widest of several such stretches. But to count as hyperbolic it has to be larger in size than ε₂ in both, and no such range is 0.05 eV wide. Within that stretch it comes nearest at 3.92 eV, where ε is 2.7 + 11i along a, −3.1 + 14i along b and 1.9 + 16i along c."]}, "run_times": {"this_property": ["r²SCAN single point with independent-particle optics (12 atoms, 360 k-points, 180-point k-mesh for the optics, 164 bands, k·p interpolation between the k-points): 73 s on 4 vCPUs (AMD EPYC)."]}}